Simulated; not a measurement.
{"property": "binding of a point defect to a dislocation", "host": "GaP", "host_structure": "zinc-blende", "dislocation": "perfect screw dislocation", "burgers_vector": "1/2⟨110⟩, 3.86 Å long", "line": "⟨110⟩", "form": "glide set, reconstructed with a double period, which in r²SCAN lies 0.04 eV/Å above the lowest form found", "defect": "P in place of Ga", "series": ["Substitutes for Ga, and its vacancy, at the perfect screw dislocation (glide set) in GaP, by defect", "P in place of Ga at the dislocations of GaP, by dislocation"], "definition": "The defect's energy in the perfect crystal less that at its best place found at the core, each over the same cell without it, so that a positive value means attraction. The defect is defined by the atoms added and removed, and may take any shape. The main value has the Fermi level at the middle of each method's own gap, and on each side the charge that HSE06 makes stable there, among those found. The cores' own bands keep their filling.", "cell": "A periodic cell of 576 atoms, 15.4 Å long along the line, has two straight dislocations of opposite sign. Each lies 19 Å from the nearest other, and the cell was strained to cancel its mean stress, except along the line. They were begun undissociated, and the cell is too small for widely split partials. One dislocation takes the defect.", "method": "Plane-wave PAW DFT in our DFT code, at 0 K, with no vibrations or spin–orbit coupling. Every run has a cutoff of 330 eV (the middle of its fade, and below the program's default for many elements) and Gaussian smearing of 0.01 eV. r²SCAN relaxed the structures, at its own lattice. The values in HSE06 and a dielectric-dependent r²SCAN hybrid (10.7% exact exchange, which is 1/ε∞ in r²SCAN) are single points on those. Each supercell's energy follows our DFT code's search for lower electronic states, magnetic ones included. The reference is a perfect supercell of 576 atoms with the same length along the line. Forces are under 0.02 eV/Å, at the k-point (¼, ¼, ¼). Charged cells have Kumagai and Oba's correction, with r²SCAN's static permittivity (a mean of 11.4), and the two cells are aligned by the potential at the atoms farthest from the cores. A charge counts only where our own test finds its carriers bound to the defect, and not spread through the cell or along a core. A carrier that only a hybrid's own relaxation would trap is missed.", "search": "At the core the learned potential PET-MAD made 63 relaxations, from unlike sites and from random leaps. At each charge of the main search another learned potential relaxed 43 starts. DFT relaxed 33 structures: the lowest of those and some sites picked for their strain or bonding, and at other charges its own lowest and some with a bond opened. The perfect crystal was searched likewise, with 18 in DFT.", "known_errors": "This kind of calculation missed its small check against measurements. In Si, r²SCAN binds neutral O 44% and neutral B 90% more strongly than measured, and neutral Au 53% more weakly, though measurements average over sites. A weaker check of sites, mostly against images of nitride alloys, passed with 9 of 10: in eight cases in GaN, AlN and diamond (four from one experiment) r²SCAN puts the solute on the observed side of the core, as its size alone would, and in GaN it picks the dislocation that gathers more Al, but not the one that gathers more Mg. Binding energies in other hosts, and the charge levels, are unchecked. In 15 repeats, a cell with 1.8 times the atoms changed r²SCAN's binding by 0.025 eV (3%) on average, and by up to 0.08 eV (20%) for a charged dopant in GaAs. In 5, a longer line changed it by 0.016 eV (1%) on average. In 29 random cases, two searches from different seeds, one twice as wide and neither with exchanges of atoms, gave main values within 0.05 eV in 25. For a vacancy and an interstitial in SiC they differed by 0.6 and 0.7 eV (19 and 66%). In 6 cases the energy at some charge differed by over 0.1 eV, so the other charges and the levels are less sure. On 67 bindings in 14 semiconductors, r²SCAN in VASP differed by 0.024 eV (2%) on average, and at most by 0.18 eV (43%), for Cu in InP. That leaves out five in which VASP ended in another spin state, and those in which it gave no value. In 58 tests of r²SCAN, PBEsol and RPBE on small cells, these settings gave forces within 0.5% of those at 600 eV with the default cores.", "charge": {"at_the_core": 0, "in_the_perfect_crystal": 1}, "binding_energy_eV": {"r²SCAN": 1.71, "HSE06": 1.66, "dielectric-dependent r²SCAN hybrid": 1.72}, "by_charge": {"+2": {"r²SCAN at the core": "3 P at 2.19–2.23 Å, 0.0 μB", "r²SCAN in the perfect crystal": "4 P at 2.25 Å, 0.0 μB", "binding_eV": {"r²SCAN": 1.35, "HSE06": 1.38}}, "+1": {"r²SCAN at the core": "3 P at 2.20–2.28 Å, 1.0 μB", "r²SCAN in the perfect crystal": "4 P at 2.26–2.59 Å, 1.0 μB", "binding_eV": {"r²SCAN": 1.47, "HSE06": 1.48}}, "0": {"r²SCAN at the core": "3 P + 1 Ga at 2.18–2.66 Å, 0.0 μB", "r²SCAN in the perfect crystal": "3 P at 2.22–2.23 Å, 0.0 μB", "binding_eV": {"r²SCAN": 1.79, "HSE06": 1.77}}, "−1": {"r²SCAN at the core": "2 P + 1 Ga at 2.18–2.40 Å, 1.0 μB", "r²SCAN in the perfect crystal": "3 P at 2.30–2.31 Å, 1.0 μB", "binding_eV": {"r²SCAN": 2.4, "HSE06": 2.38}}, "−2": {"r²SCAN at the core": "2 P + 1 Ga at 2.17–2.37 Å, 0.0 μB", "r²SCAN in the perfect crystal": "3 P at 2.33–2.39 Å, 0.0 μB, and metastable, as freeing carriers to a band gains 0.18 eV"}}, "charge_levels": {"about": "Transitions between the charges that count, in eV above the perfect crystal's valence edge, so with no shallow, hydrogen-like ones. HSE06 has only the charges that r²SCAN makes stable, or nearly so, in or near its gap, at the core or in the crystal. The core's are given only within the window in which the clean core stays neutral, as judged by the clean array's bands and by opening a bond to trap two carriers. Here it's narrowed by a deeper trap, which separate runs found by relaxing a guest's charged form without the guest.", "r²SCAN": {"crystal's_gap": 1.85, "in_the_perfect_crystal": {"+2/+1": 0.76, "+1/0": 1.01, "0/−1": 1.64}, "window": [0.16, 1.29], "at_the_core": {"+2/+1": 0.64, "+1/0": 0.69, "0/−2": 1.01}, "binding_eV_with_the_Fermi_level_at_the_window's_ends": [1.35, 2.35]}, "HSE06": {"crystal's_gap": 2.23, "in_the_perfect_crystal": {"+2/+1": 1.1, "+1/0": 1.22, "0/−1": 2.04}, "window": [0.4, 1.68], "at_the_core": {"+2/0": 0.97, "0/−2": 1.32}, "binding_eV_with_the_Fermi_level_at_the_window's_ends": [1.38, 2.5]}}, "by_place": {"about": "r²SCAN's binding at each unlike place that it relaxed, with the charge 0 there and in the perfect crystal.", "columns": ["x from the core's middle (Å)", "y", "the clean site's volume (% over the crystal's)", "nearest atoms", "binding (eV)"], "rows": [[-1.1, 0.8, 8.1, "3 P + 1 Ga at 2.18–2.66 Å", 1.79], [-1.1, 0.7, 8.3, "3 P + 1 Ga at 2.19–2.65 Å", 1.79], [-3.2, -2.3, 2.4, "3 P at 2.22–2.24 Å", 1.72], [-1.0, -0.2, 8.1, "2 P + 1 Ga at 2.18–2.49 Å", 1.26], [-0.1, 1.1, 8.3, "2 P + 1 Ga at 2.19–2.47 Å", 1.2], [-4.3, 0.9, -3.0, "4 P at 2.23–2.62 Å", 1.11], [-2.3, 3.8, -2.8, "4 P at 2.23–2.64 Å", 1.0], [9.5, -8.9, 0.2, "4 P at 2.29–2.74 Å", "between the dislocations"]]}, "structures_in_r²SCAN": {"about": "Of the main states. Atoms are given in Å from the guest, with z along the line, and at the core y normal to {111}. The crystal's nearest neighbours are 2.36 Å apart. A Löwdin charge depends on its basis, and suits only a comparison of the two places.", "clean_core": {"period_ang": 7.71, "in_7.71_ang_of_line": {"rings_of_3_4_5_or_7_atoms": {"5": 4, "7": 8}, "atoms_without_their_four_usual_neighbours": {"Ga bonded to 1 Ga and 3 P": 2, "P bonded to 3 Ga and 1 P": 2}}, "shortest_and_longest_bonds_ang": {"Ga–P": [2.3, 2.52], "P–P": [2.3, 2.3], "Ga–Ga": [2.62, 2.62]}, "least_and_greatest_bond_angle_deg": [91, 127]}, "at_the_core": {"ang_from_the_core's_middle": 1.3, "clean_site's_Voronoi_volume_percent_over_the_crystal's": 8.1, "clean_site's_neighbours": {"Ga": 1, "P": 3}, "electron's_potential_energy_at_the_clean_site_over_the_far_atoms'_eV": 0.26, "nearest_atoms": "3 P + 1 Ga at 2.18–2.66 Å", "ang_off_its_site": 0.22, "host_atoms_that_moved_over_0.3_bonds": 0, "Lowdin_charge_e": 0.3, "moment_added_to_the_cell_muB": 0.0, "atoms": ["P 0.00 0.00 0.00", "P 1.45 -0.89 -1.37", "P -1.99 -0.89 -0.45", "P 0.07 2.09 -0.94", "Ga -0.10 0.09 2.65", "Ga -1.08 3.10 0.89", "Ga -3.26 -0.13 1.40", "Ga 3.54 -0.27 -0.44", "P 0.11 2.38 2.75", "Ga -1.86 -3.29 0.04", "Ga 1.45 -3.28 -1.30", "Ga -3.07 -0.11 -2.56", "Ga 2.37 2.83 -1.63", "P -2.10 -0.92 3.34", "P 3.53 2.07 0.19", "P -3.26 2.23 1.11", "P 1.59 -1.14 3.76"]}, "in_the_perfect_crystal": {"nearest_atoms": "4 P at 2.26–2.59 Å", "ang_off_its_site": 0.07, "host_atoms_that_moved_over_0.3_bonds": 0, "Lowdin_charge_e": 0.29, "moment_added_to_the_cell_muB": 1.0, "guest's_Hirshfeld_moment_muB": 0.18, "charge_correction_eV": 0.06, "atoms": ["P 0.00 0.00 0.00", "P 1.07 -0.75 -1.85", "P -2.13 -0.75 -0.02", "P 0.00 2.26 -0.01", "P 1.23 -0.87 2.11", "Ga -3.26 0.00 1.99", "Ga -1.09 3.08 1.99", "Ga -2.14 -3.18 0.05", "Ga 2.28 3.08 0.05", "Ga 3.37 0.00 -1.82", "Ga 1.13 -3.18 -1.82", "Ga -0.01 0.01 -3.84", "Ga -1.11 3.13 -1.94", "Ga -3.32 0.01 -1.94", "Ga 0.05 -0.04 3.96", "Ga 3.42 -0.04 2.02", "Ga 1.17 -3.21 2.02"]}}, "run_times": ["r²SCAN relaxation of the host alone in the dipole's cell, with a search for lower electronic states, in our DFT code (576 atoms): 46 s on one H200.", "a search of a defect's sites and shapes, with the learned potential PET-MAD, 2 runs (576 atoms): 167 to 345 s each on 16 vCPUs (AMD EPYC 9755, Intel Xeon).", "r²SCAN relaxation of the defect in the dipole's cell, with a search for lower electronic states, in our DFT code, 33 runs (576 atoms): 46 to 135 s each on one H100.", "relaxations with a learned potential, and not DFT, 10 runs (576 atoms): 5 to 13 s each on one shared H100.", "r²SCAN relaxation of the host after the guest has left, in the dipole's cell, with a search for lower electronic states, in our DFT code, 5 runs (576 atoms): 46 to 56 s each on one H100.", "HSE06 single point of the defect in the dipole's cell, with a search for lower electronic states, in our DFT code, 5 runs (576 atoms): 91 to 108 s each on one H100.", "HSE06 single point of the host alone in the dipole's cell, with a search for lower electronic states, in our DFT code (576 atoms): 79 s on one H200.", "r²SCAN relaxation of carriers that the clean core traps, in the dipole's cell, with a search for lower electronic states, in our DFT code, 4 runs (576 atoms): 43 to 82 s each on one H200.", "HSE06 single point of carriers that the clean core traps, in the dipole's cell, with a search for lower electronic states, in our DFT code (576 atoms): 101 s on one H100.", "HSE06 single point of carriers that the clean core traps, in the dipole's cell, with a search for lower electronic states, in our DFT code, 2 runs (576 atoms): 78 to 92 s each on one H200.", "dielectric-dependent r²SCAN hybrid single point of the defect in the dipole's cell, with a search for lower electronic states, in our DFT code (576 atoms): 122 s on one H100.", "dielectric-dependent r²SCAN hybrid single point of the host alone in the dipole's cell, with a search for lower electronic states, in our DFT code (576 atoms): 114 s on one H200.", "r²SCAN relaxation of the host alone in the perfect supercell, with a search for lower electronic states, in our DFT code (576 atoms): 35 s on one H200.", "r²SCAN relaxation of the defect in the perfect supercell, with a search for lower electronic states, in our DFT code, 18 runs (576 atoms): 42 to 140 s each on one H100.", "HSE06 single point of the defect in the perfect supercell, with a search for lower electronic states, in our DFT code, 5 runs (576 atoms): 88 to 107 s each on one H100.", "HSE06 single point of the host alone in the perfect supercell, with a search for lower electronic states, in our DFT code (576 atoms): 79 s on one H200.", "dielectric-dependent r²SCAN hybrid single point of the defect in the perfect supercell, with a search for lower electronic states, in our DFT code (576 atoms): 139 s on one H100.", "dielectric-dependent r²SCAN hybrid single point of the host alone in the perfect supercell, with a search for lower electronic states, in our DFT code (576 atoms): 112 s on one H200."]}